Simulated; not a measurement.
{"formula": "Li2SO4·H2O", "space_group": "P2_1", "property": "the gap and the moments in a hybrid functional", "method": {"name": "a hybrid functional, starting from the crystal as relaxed in r²SCAN", "program": "dft", "settings": {"hybrid": "r2SCAN0"}, "run_in": "r²SCAN0", "as_run": ["The DFT code calculated the crystal as relaxed in r²SCAN, with no atom moved, in r²SCAN0, which has 25% exact exchange at every range, with the rest of exchange and correlation from r²SCAN."], "in_general": "Bands and any moments are made self-consistent in the hybrid from the ground state's magnetic order, with atoms held and without spin–orbit coupling. The less a crystal screens, the more exact exchange it needs. In our tests against 125 nonmagnetic solids' measured gaps, HSE06 was mostly nearer where PBE0 gave under 5 eV, which averaged 0.5 too wide. PBE0 was nearer above. Beyond 6.5 eV both fell short. The DFT code gives the levels and the moments, and our own scripts find the band edges among them."}, "notes": ["The DFT code calculated the crystal as relaxed in r²SCAN, with no atom moved, in r²SCAN0, which has 25% exact exchange at every range, with the rest of exchange and correlation from r²SCAN."], "values": {"band_gap_by_r²SCAN0_in_eV": 8.81}, "structure": {"cell": {"a": 5.457, "b": 4.82, "c": 8.134, "beta": 107.05}, "sites": [["Li", "2a", 0.0593, 0, 0.3953], ["Li", "2a", 0.1959, 0.5099, 0.0068], ["H", "2a", 0.4719, 0.8927, 0.3149], ["H", "2a", 0.4931, 0.6348, 0.5485], ["S", "2a", 0.209, 0.0122, 0.7919], ["O", "2a", 0.0645, 0.124, 0.621], ["O", "2a", 0.1028, 0.1331, 0.9244], ["O", "2a", 0.1764, 0.7065, 0.79], ["O", "2a", 0.4138, 0.9645, 0.4088], ["O", "2a", 0.4811, 0.0869, 0.8287]], "relaxed_in": "r²SCAN", "starting_structure": "a measured one from the Crystallography Open Database"}, "notes_on_the_results": {"notes": ["Band gap (r²SCAN0): 8.81 eV, direct, at Γ. r²SCAN's own gap is 6.48 eV, and direct."]}, "run_times": {"this_calculation": ["r²SCAN0 single point with band energies (20 atoms, 24 k-points, bands at 4 k-points): 58 s on 16 vCPUs (Intel Xeon)."]}}